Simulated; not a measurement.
{"title": "Selective deposition: binding and first reactions of SiHCl₃ [trichlorosilane] on Si(100)-(2×1), with one H on each dimer atom", "notation": "A star marks what is bound to the surface.", "series": [{"series": "Selective deposition: SiHCl₃ [trichlorosilane] on each surface", "what_changes": "the surface"}, {"series": "Selective deposition: each precursor on Si(100)-(2×1), with one H on each dimer atom", "what_changes": "the precursor"}], "method": {"slab": "The slab was cut from the bulk crystal, with 7 atomic layers and an H-capped back. The lowest 2 layers and their H are held. For this record DFT relaxed all but the 32 held atoms of the slab's 80 (Si₅₆H₂₄), in a periodic cell of 10.87 by 10.87 Å at 90° (1.18 nm²) that is 27.5 Å high.", "dft": "Plane-wave PAW DFT, with a cutoff of 510 eV (around which the plane waves fade out), a 2×2 mesh of k-points shifted from Γ by 0.5 and 0.5 of a step, Gaussian smearing of 0.01 eV and a dipole correction. Each gas is one molecule in a box, at the same cutoff. Structures were converged on r²SCAN+rVV10's own forces, to 0.03 eV/Å unless a doubt says otherwise, by our optimiser, in which a learned potential only chooses the next point. Each energy is then a single point with a search for lower electronic states, magnetic ones included. The values in HSE06-D3(BJ), optB88-vdW, rev-vdW-DF2 and ωB97M-V are such single points on r²SCAN+rVV10's structures, and not those methods' own minima or saddles.", "search_for_poses": "Poses of the whole molecule were proposed by the learned potential PET-MAD-S 1.6.0 and another learned potential, from 208 starts and by brief heating. DFT relaxed 6 of the lowest. The bound state is the lowest that stayed whole, of those and of the reactions' own starts, and a lower one may exist.", "search_for_reactions": "The sorts of reaction were chosen by rule, from the molecule's groups and the face's sites. Each was searched with the potential PET-MAD (PET-MAD-S 1.6, learned from r²SCAN without spin), with D3(BJ) added, from many docked starts at a few sites of each kind and from the lowest poses, by climbing from half-made bonds and by driving them. A second search with a learned potential proposed further paths. DFT followed the likeliest paths of the likeliest sorts, going by their tops and by how firmly their products are held. A product is its own path's, and a lower one may lie at another site. A saddle has a negative curvature in DFT, and was followed down on both sides. No barrier was searched for between the gas, the bound state and a path's own start. A lower path, or another reaction altogether, may exist.", "warnings": "The optimiser's points go through the program's interface for dynamics, which can warn of a trajectory's energy whenever the search jumps to an unrelated structure. A real change of electronic state at a given structure shows against its single point, and is then listed as a doubt.", "states": "All of these are r²SCAN+rVV10's, unless a key names another method. An atom's number is its place in the cell, and a bonded neighbour is any atom within about 1.3 times the sum of the covalent radii, which at a saddle can be a mere contact. Energies count from the surface before the step, with any arriving gas far away. An imaginary wavenumber is from DFT's curvature along a direction that the optimiser's model gave, so its size is a lower limit. Bader's charges are left out where their basins were doubtful, and on a slab with covalent bonds between like atoms, where their signs can mislead. Löwdin's are on another scale, and are too positive by the electrons that their orbitals miss, as their mean shows. A slab's gap and edges are those of the whole thin slab at its k-points, surface states and underside included, so they aren't the material's own. Those points omit Γ, so they can overstate even the slab's gap, and serve only to compare states. Where a molecule has no bound empty level, its LUMO is a state of its box. The dipole is the whole cell's, and is positive where its positive end is on top. Lists of vibrations hold the other atoms still, and so can give a smaller imaginary one. Positions are those of the molecule and the atoms that hold it, with the vacuum along +z."}, "known_errors": ["This method's transition states missed our check against measurements: r²SCAN+rVV10 put 18 of 19, mostly of small molecules on silicon and metals, lower against the gas than experiments do, and was off by 0.38 eV on average (76% of their mean size, or 3.7 decades in a rate at 250 °C), and rev-vdW-DF2 by 0.30 eV (59%). A second check judged r²SCAN+rVV10's mean errors by pass marks that we fixed beforehand. Its measurements are mostly of small molecules, and its desorptions mostly of weakly bound ones, near 200 K. The 55 free-energy barriers to desorption from metals were 22% off, mostly too high, which passes, but is no better than guessing one value for all (rev-vdW-DF2 was 30% off, mostly too low, and misses). Without Au and Ag r²SCAN+rVV10's error is 32%, which would miss. The 31 on bare oxides and graphite were 18% off, which passes (rev-vdW-DF2 was 29% off, and misses). The 20 prefactors of desorption were 1.5 decades off, mostly too high, which only just passes, but is no better than guessing one value for all. The 16 free-energy barriers to a first reaction on metals were 26% off, mostly too low, which misses (rev-vdW-DF2 was 26% off, mostly too low, and misses). The 14 free-energy barriers to a layer's decomposition on metals were 51% off, mostly too high, which misses, and is no better than guessing one value for all (rev-vdW-DF2 was 50% off, and misses). The worst was four times too high, in a perfect layer that left its fragments no free site, and 3 more layers gave no value. The 10 chances that a precursor reacts at a collision were 4.2 decades off, too high in 8, which misses, and is no better than guessing one value for all (rev-vdW-DF2 was 4.0 decades off, too high in 8, and misses). About half of those references are our estimates from the dose that saturates a face, whereas the calculation is for its best site. The 12 chances that H₂ or CH₄ reacts at a collision with a metal were 1.6 decades off, too high in 12, which passes (rev-vdW-DF2 was 1.0 decades off, too high in 10, and passes). The 43 full layers' densities were 27% off, which misses. On metals the outcome was right for 42 of 43 molecules that react on heating, and 18 of 27 that leave whole, which misses. Another 5 of its slowest cases hadn't ended. No rate was checked for a precursor of Mo, Ru or Hf, on a native oxide, or for any precursor on a layer.", "In r²SCAN+rVV10, 39 bound states moved by 0.02 eV on average (1% of the binding), and by 0.2 eV at most. The tops of 34 fastest reactions moved by 0.11 eV (11% of the barrier): four were lower by 0.1 to 0.5 eV, and three were higher, the worst by 0.8 and 1.2 eV. Once a slower reaction's top fell by 0.5 eV, which made it the fastest. Both searches share their potentials and their rules for sites, so they can miss the same path.", "Outside the rates, energies are electronic ones, extrapolated to no smearing, with no zero-point, thermal or entropy terms and no spin–orbit coupling. They hold for this slab and coverage, and the slab's size wasn't varied for this case.", "The face is one ideal slab, without steps, defects or impurities other than any that its description names, and it carries one such molecule in each cell.", "These are calculated steps on ideal slabs, and no forecast of whether or where a film grows, even where the methods agree. A rule that we built on such steps called 22 of 50 published cases of selective deposition rightly (44%), where always saying “no selectivity” gets 25.", "Our H-terminated Si(100) is taken to keep all its H, but a dimer's loss of H₂ costs only 2.2 eV on average in r²SCAN+rVV10. So a hot face has some bare dimers, whose reactions are left out, and can outweigh those that are given."], "doubts": ["This is the flat monohydride, whereas a wafer that was last cleaned in HF is rougher and richer in H."], "binding": {"value": {"quantity": "adsorption energy, which is negative where it binds. With its sign turned it's the barrier to desorption, if none lies in the way of adsorption", "eV": {"r²SCAN+rVV10": -0.3, "HSE06-D3(BJ)": -0.46, "optB88-vdW": -0.42, "rev-vdW-DF2": -0.31, "ωB97M-V": -0.38}, "agreement": "The slab's 5 methods with dispersion agree on the sign, and span 0.16 eV, or 53% of r²SCAN+rVV10's value."}, "relaxed_poses_above_the_lowest_in_r²SCAN+rVV10_eV": "0.00, 0.02, 0.02, 0.02, 0.02, 0.02. These are the relaxations' own energies, before any search for a lower magnetic state.", "held_by": "no bond or hydrogen bond, going by distances", "shortest_distances_Å": {"its Si to the face's H": 2.95}, "states": {"the surface alone": {"bonded_neighbours_Å": {"H73": "Si49 1.49", "H78": "Si54 1.49"}, "loewdin_charges_e": {"H73": -0.04, "H78": -0.04, "mean of all atoms": 0.04}, "gap_eV": {"r²SCAN+rVV10": 1.69, "HSE06-D3(BJ)": 2.12}, "band_edges_from_the_vacuum_eV": {"r²SCAN+rVV10": {"highest_filled": -5.24, "lowest_empty": -3.56}, "HSE06-D3(BJ)": {"highest_filled": -5.49, "lowest_empty": -3.37}}, "dipole_e_Å": 0.04}, "the free molecule": {"bonded_neighbours_Å": {"Si81": "H82 1.47, Cl83 2.03, Cl84 2.03, Cl85 2.03", "Cl83": "Si81 2.03"}, "loewdin_charges_e": {"Si81": 1.09, "Cl83": -0.22, "mean of all atoms": 0.07}, "homo_lumo_gap_eV": {"r²SCAN+rVV10": 7.45, "HSE06-D3(BJ)": 8.21}}, "the bound molecule": {"bonded_neighbours_Å": {"H73": "Si49 1.49", "H78": "Si54 1.49", "Si81": "H82 1.47, Cl84 2.03, Cl83 2.03, Cl85 2.03", "Cl83": "Si81 2.03"}, "loewdin_charges_e": {"H73": -0.06, "H78": -0.06, "Si81": 1.06, "Cl83": -0.21, "mean of all atoms": 0.04}, "gap_eV": {"r²SCAN+rVV10": 1.69, "HSE06-D3(BJ)": 2.12}, "dipole_e_Å": -0.09}}, "vibrations": {"method": "r²SCAN+rVV10, harmonic, with imaginary wavenumbers written as negative", "moving_atoms": "HCl3Si", "zero_point_energy_less_the_reactants_eV": 0.01, "wavenumbers_per_cm": [2278, 805, 794, 590, 585, 484, 248, 177, 173, 57, 53, 39, 33, 19, 18]}, "positions_Å": "Si49 14.12 4.91 14.93; Si54 10.35 8.68 14.94; H73 13.78 5.27 16.34; H78 10.71 8.34 16.34; Si81 11.42 5.99 17.98; H82 11.18 5.75 16.55; Cl83 12.04 4.26 18.85; Cl84 9.70 6.61 18.86; Cl85 12.85 7.42 18.22"}, "reactions": [{"sort": "a swap of its Cl for the hydrogen of the face's Si–H", "equation": "Si–H* + SiHCl₃ → Si–Cl* + SiH₂Cl₂", "reacting_bonds": {"where_the_path's_search_began": "at a SiH bonded to three Si", "bonds_to_form": ["Si55–Cl83", "Si81–H79"], "bonds_to_break": ["Si55–H79"], "bonds_free_to_break_or_stay": ["Si81–Cl83"]}, "outcome": "One saddle was found on the path.", "values": [{"quantity": "barrier, from the bound molecule to the highest saddle", "eV": {"r²SCAN+rVV10": 1.57, "HSE06-D3(BJ)": 1.55, "optB88-vdW": 1.48, "rev-vdW-DF2": 1.45, "ωB97M-V": 1.73}, "agreement": "The slab's 5 methods with dispersion span 0.28 eV, or 18% of r²SCAN+rVV10's value."}, {"quantity": "energy of the highest saddle, from the reactants apart", "eV": {"r²SCAN+rVV10": 1.27, "HSE06-D3(BJ)": 1.1, "optB88-vdW": 1.06, "rev-vdW-DF2": 1.14, "ωB97M-V": 1.35}, "agreement": "The slab's 5 methods with dispersion agree on the sign, and span 0.29 eV, or 23% of r²SCAN+rVV10's value."}, {"quantity": "reaction energy with all the products on the surface, from the reactants apart", "eV": {"r²SCAN+rVV10": -0.22, "HSE06-D3(BJ)": -0.39, "optB88-vdW": -0.38, "rev-vdW-DF2": -0.26, "ωB97M-V": -0.31}, "agreement": "The slab's 5 methods with dispersion agree on the sign, and span 0.17 eV, or 77% of r²SCAN+rVV10's value."}, {"quantity": "reaction energy with the by-product in the gas, from the reactants apart", "eV": {"r²SCAN+rVV10": 0.03, "HSE06-D3(BJ)": -0.04, "optB88-vdW": -0.06, "rev-vdW-DF2": -0.02, "ωB97M-V": 0.0}, "agreement": "The slab's 5 methods with dispersion lie on both sides of zero, and span 0.09 eV."}, {"quantity": "desorption energy of the by-product, which includes the surface's relaxation afterwards, with no barrier searched for", "eV": {"r²SCAN+rVV10": 0.25, "HSE06-D3(BJ)": 0.35, "optB88-vdW": 0.32, "rev-vdW-DF2": 0.24, "ωB97M-V": 0.32}, "agreement": "The slab's 5 methods with dispersion agree on the sign, and span 0.11 eV, or 44% of r²SCAN+rVV10's value."}], "states": [{"state": "the path's start", "is": "a minimum", "energy_eV": -0.25, "lengths_Å": {"Si55–Cl83": 4.36, "Si81–H79": 3.12, "Si55–H79": 1.49, "Si81–Cl83": 2.03}, "bonded_neighbours_Å": {"Si55": "H79 1.49, Si47 2.35, Si42 2.35, Si54 2.41", "H79": "Si55 1.49", "Si81": "H82 1.47, Cl85 2.03, Cl83 2.03, Cl84 2.03", "Cl83": "Si81 2.03"}, "loewdin_charges_e": {"Si55": 0.15, "H79": -0.07, "Si81": 1.07, "Cl83": -0.21, "mean of all atoms": 0.04}, "gap_eV": {"r²SCAN+rVV10": 1.68, "HSE06-D3(BJ)": 2.12}, "dipole_e_Å": 0.19}, {"state": "the saddle", "is": "a saddle", "energy_eV": 1.27, "lengths_Å": {"Si55–Cl83": 2.58, "Si81–H79": 1.59, "Si55–H79": 1.69, "Si81–Cl83": 2.36}, "angles_deg": {"H79–Si55–Cl83": 68, "Si81–Cl83–Si55": 75, "Si55–H79–Si81": 133, "Cl83–Si81–H79": 76}, "imaginary_wavenumber_per_cm": 177, "bonded_neighbours_Å": {"Si55": "H79 1.69, Si47 2.34, Si42 2.36, Si54 2.43, Cl83 2.58", "H79": "Si81 1.59, Si55 1.69", "Si81": "H82 1.47, H79 1.59, Cl84 2.05, Cl85 2.10, Cl83 2.36", "Cl83": "Si81 2.36, Si55 2.58"}, "loewdin_charges_e": {"Si55": 0.34, "H79": -0.12, "Si81": 1.0, "Cl83": -0.32, "mean of all atoms": 0.04}, "gap_eV": {"r²SCAN+rVV10": 1.55, "HSE06-D3(BJ)": 1.99}, "dipole_e_Å": -0.24}, {"state": "the path's end", "is": "a minimum", "energy_eV": -0.22, "lengths_Å": {"Si55–Cl83": 2.09, "Si81–H79": 1.47, "Si55–H79": 3.35, "Si81–Cl83": 3.47}, "bonded_neighbours_Å": {"Si55": "Cl83 2.09, Si42 2.35, Si47 2.35, Si54 2.42", "H79": "Si81 1.47", "Si81": "H82 1.47, H79 1.47, Cl84 2.04, Cl85 2.04", "Cl83": "Si55 2.09"}, "loewdin_charges_e": {"Si55": 0.36, "H79": -0.12, "Si81": 0.95, "Cl83": -0.24, "mean of all atoms": 0.04}, "gap_eV": {"r²SCAN+rVV10": 1.66, "HSE06-D3(BJ)": 2.1}, "dipole_e_Å": -0.24}, {"state": "the surface after the step", "is": "a minimum", "lengths_Å": {"Si55–Cl83": 2.08}, "bonded_neighbours_Å": {"Si55": "Cl83 2.08, Si47 2.35, Si42 2.35, Si54 2.41", "Cl83": "Si55 2.08"}, "loewdin_charges_e": {"Si55": 0.37, "Cl83": -0.25, "mean of all atoms": 0.04}, "gap_eV": {"r²SCAN+rVV10": 1.67, "HSE06-D3(BJ)": 2.1}, "band_edges_from_the_vacuum_eV": {"r²SCAN+rVV10": {"highest_filled": -5.45, "lowest_empty": -3.78}, "HSE06-D3(BJ)": {"highest_filled": -5.7, "lowest_empty": -3.61}}, "dipole_e_Å": -0.1}, {"state": "the leaving gas", "is": "a molecule of SiH₂Cl₂", "lengths_Å": {"Si81–H79": 1.47}, "bonded_neighbours_Å": {"H79": "Si81 1.47", "Si81": "H82 1.47, H79 1.47, Cl84 2.04, Cl85 2.04"}, "loewdin_charges_e": {"H79": -0.08, "Si81": 0.97, "mean of all atoms": 0.07}, "homo_lumo_gap_eV": {"r²SCAN+rVV10": 7.38, "HSE06-D3(BJ)": 8.02}}], "vibrations_at_its_top": {"method": "r²SCAN+rVV10, harmonic, with imaginary wavenumbers written as negative", "moving_atoms": "H2Cl3Si2", "zero_point_energy_less_the_reactants_eV": 0.0, "wavenumbers_per_cm": [2277, 1661, 1276, 938, 730, 665, 539, 451, 379, 360, 314, 245, 202, 166, 115, 75, 51, 40, 35, 31, -166]}, "positions_Å": {"the saddle": "Si42 6.86 9.42 13.72; Si47 9.61 12.18 13.71; Si54 10.39 8.62 14.91; Si55 8.69 10.36 14.86; H79 9.32 10.69 16.40; Si81 8.67 10.82 17.85; H82 8.07 11.71 18.85; Cl83 6.98 11.56 16.38; Cl84 8.05 8.88 18.13; Cl85 10.67 10.95 18.49", "the surface after the step": "Si42 6.86 9.43 13.72; Si47 9.59 12.16 13.72; Si54 10.37 8.66 14.94; Si55 8.66 10.36 14.91; Cl83 8.12 10.91 16.84"}}, {"sort": "exchange of its Cl with the face's Si–H", "equation": "Si–H* + SiHCl₃ → Si–SiHCl₂* + HCl", "reacting_bonds": {"where_the_path's_search_began": "at a SiH bonded to three Si, with that group's own hydrogen", "bonds_to_form": ["H79–Cl84", "Si81–Si55"], "bonds_to_break": ["Si55–H79", "Si81–Cl84"]}, "outcome": "One saddle was found on the path.", "values": [{"quantity": "barrier, from the bound molecule to the highest saddle", "eV": {"r²SCAN+rVV10": 1.93, "HSE06-D3(BJ)": 1.91, "optB88-vdW": 1.85, "rev-vdW-DF2": 1.8, "ωB97M-V": 2.12}, "agreement": "The slab's 5 methods with dispersion span 0.32 eV, or 17% of r²SCAN+rVV10's value."}, {"quantity": "energy of the highest saddle, from the reactants apart", "eV": {"r²SCAN+rVV10": 1.64, "HSE06-D3(BJ)": 1.45, "optB88-vdW": 1.43, "rev-vdW-DF2": 1.49, "ωB97M-V": 1.73}, "agreement": "The slab's 5 methods with dispersion agree on the sign, and span 0.30 eV, or 18% of r²SCAN+rVV10's value."}, {"quantity": "reaction energy with all the products on the surface, from the reactants apart", "eV": {"r²SCAN+rVV10": 0.45, "HSE06-D3(BJ)": 0.15, "optB88-vdW": 0.29, "rev-vdW-DF2": 0.37, "ωB97M-V": 0.36}, "agreement": "The slab's 5 methods with dispersion agree on the sign, and span 0.30 eV, or 67% of r²SCAN+rVV10's value."}, {"quantity": "reaction energy with the by-product in the gas, from the reactants apart", "eV": {"r²SCAN+rVV10": 0.6, "HSE06-D3(BJ)": 0.33, "optB88-vdW": 0.46, "rev-vdW-DF2": 0.5, "ωB97M-V": 0.55}, "agreement": "The slab's 5 methods with dispersion agree on the sign, and span 0.27 eV, or 45% of r²SCAN+rVV10's value."}, {"quantity": "desorption energy of the by-product, which includes the surface's relaxation afterwards, with no barrier searched for", "eV": {"r²SCAN+rVV10": 0.15, "HSE06-D3(BJ)": 0.18, "optB88-vdW": 0.18, "rev-vdW-DF2": 0.13, "ωB97M-V": 0.19}, "agreement": "The slab's 5 methods with dispersion agree on the sign, and span 0.06 eV, or 40% of r²SCAN+rVV10's value."}], "states": [{"state": "the saddle", "is": "a saddle", "energy_eV": 1.64, "lengths_Å": {"H79–Cl84": 1.89, "Si81–Si55": 2.71, "Si55–H79": 1.74, "Si81–Cl84": 2.82}, "angles_deg": {"Si55–H79–Cl84": 146, "Si81–Cl84–H79": 35, "H79–Si55–Si81": 36, "Cl84–Si81–Si55": 78}, "imaginary_wavenumber_per_cm": 532, "bonded_neighbours_Å": {"Si55": "H79 1.74, Si42 2.35, Si47 2.35, Si54 2.41, Si81 2.71", "H79": "Si81 1.65, Si55 1.74", "Si81": "H82 1.46, H79 1.65, Cl83 2.03, Cl85 2.07, Si55 2.71", "Cl84": "none"}, "loewdin_charges_e": {"Si55": 0.16, "H79": 0.05, "Si81": 0.95, "Cl84": -0.49, "mean of all atoms": 0.04}, "gap_eV": {"r²SCAN+rVV10": 1.61, "HSE06-D3(BJ)": 2.04}, "dipole_e_Å": -0.09}, {"state": "the path's end", "is": "a minimum", "energy_eV": 0.45, "lengths_Å": {"H79–Cl84": 1.29, "Si81–Si55": 2.34, "Si55–H79": 3.99, "Si81–Cl84": 3.37}, "bonded_neighbours_Å": {"Si55": "Si81 2.34, Si42 2.37, Si47 2.37, Si54 2.41", "H79": "Cl84 1.29", "Si81": "H82 1.47, Cl83 2.06, Cl85 2.07, Si55 2.34", "Cl84": "H79 1.29"}, "loewdin_charges_e": {"Si55": -0.02, "H79": 0.25, "Si81": 0.79, "Cl84": -0.16, "mean of all atoms": 0.04}, "gap_eV": {"r²SCAN+rVV10": 1.69, "HSE06-D3(BJ)": 2.12}, "dipole_e_Å": -0.12}, {"state": "the surface after the step", "is": "a minimum", "lengths_Å": {"Si81–Si55": 2.34}, "bonded_neighbours_Å": {"Si55": "Si81 2.34, Si47 2.36, Si42 2.36, Si54 2.41", "Si81": "H82 1.48, Cl85 2.06, Cl83 2.06, Si55 2.34"}, "loewdin_charges_e": {"Si55": -0.02, "Si81": 0.8, "mean of all atoms": 0.04}, "gap_eV": {"r²SCAN+rVV10": 1.69, "HSE06-D3(BJ)": 2.12}, "band_edges_from_the_vacuum_eV": {"r²SCAN+rVV10": {"highest_filled": -5.45, "lowest_empty": -3.76}, "HSE06-D3(BJ)": {"highest_filled": -5.71, "lowest_empty": -3.59}}, "dipole_e_Å": -0.09}]}, {"sort": "scission of its Si–Cl bond", "equation": "SiHCl₃ → SiHCl₂* + Cl*, opening one of the face's Si–Si bonds", "reacting_bonds": {"where_the_path's_search_began": "with the molecule's Si brought to a SiH bonded to three Si, and its Cl to a SiH bonded to three Si, across the bond between those", "bonds_to_form": ["Si81–Si49", "Cl84–Si52"], "bonds_to_break": ["Si81–Cl84", "Si49–Si52"]}, "outcome": "One saddle was found on the path. Another proposed path has a saddle 0.21 eV lower in r²SCAN+rVV10, but was passed over, as its product was poorer or its other stages higher or not found.", "doubts": ["Some of these results are doubtful; see the notes after them."], "values": [{"quantity": "barrier, from the bound molecule to the highest saddle", "eV": {"r²SCAN+rVV10": 2.45, "HSE06-D3(BJ)": 2.42, "optB88-vdW": 2.31, "rev-vdW-DF2": 2.27, "ωB97M-V": 2.56}, "agreement": "The slab's 5 methods with dispersion span 0.29 eV, or 12% of r²SCAN+rVV10's value."}, {"quantity": "energy of the highest saddle, from the reactants apart", "eV": {"r²SCAN+rVV10": 2.16, "HSE06-D3(BJ)": 1.96, "optB88-vdW": 1.89, "rev-vdW-DF2": 1.97, "ωB97M-V": 2.17}, "agreement": "The slab's 5 methods with dispersion agree on the sign, and span 0.28 eV, or 13% of r²SCAN+rVV10's value."}, {"quantity": "reaction energy with all the products on the surface, from the reactants apart", "eV": {"r²SCAN+rVV10": 0.01, "HSE06-D3(BJ)": -0.23, "optB88-vdW": -0.21, "rev-vdW-DF2": -0.06, "ωB97M-V": -0.12}, "agreement": "The slab's 5 methods with dispersion lie on both sides of zero, and span 0.24 eV."}], "notes": ["HSE06-D3(BJ)'s values are less sure, since the program warned of the saddle (dispersion reference change)."], "states": [{"state": "the saddle", "is": "a saddle", "energy_eV": 2.16, "lengths_Å": {"Si81–Si49": 3.03, "Cl84–Si52": 2.36, "Si81–Cl84": 2.15, "Si49–Si52": 3.31}, "angles_deg": {"Cl84–Si81–Si49": 91, "Si52–Si49–Si81": 74, "Si81–Cl84–Si52": 115, "Si49–Si52–Cl84": 81}, "imaginary_wavenumber_per_cm": 167, "bonded_neighbours_Å": {"Si49": "H73 1.51, Si41 2.35, Si48 2.35", "Si52": "H76 1.51, Si43 2.33, Si44 2.34, Cl84 2.36", "Si81": "H82 1.46, Cl83 2.03, Cl85 2.06, Cl84 2.15", "Cl84": "Si81 2.15, Si52 2.36"}, "loewdin_charges_e": {"Si49": -0.15, "Si52": 0.35, "Si81": 0.99, "Cl84": -0.06, "mean of all atoms": 0.04}, "gap_eV": {"r²SCAN+rVV10": 1.54, "HSE06-D3(BJ)": 1.96}, "dipole_e_Å": 0.02}, {"state": "the path's end", "is": "a minimum", "energy_eV": 0.01, "lengths_Å": {"Si81–Si49": 2.34, "Cl84–Si52": 2.08, "Si81–Cl84": 3.68, "Si49–Si52": 4.43}, "bonded_neighbours_Å": {"Si49": "H73 1.51, Si81 2.34, Si48 2.35, Si41 2.36", "Si52": "H76 1.49, Cl84 2.08, Si44 2.34, Si43 2.35", "Si81": "H82 1.48, Cl85 2.05, Cl83 2.06, Si49 2.34", "Cl84": "Si52 2.08"}, "loewdin_charges_e": {"Si49": 0.08, "Si52": 0.48, "Si81": 0.81, "Cl84": -0.23, "mean of all atoms": 0.04}, "gap_eV": {"r²SCAN+rVV10": 1.74, "HSE06-D3(BJ)": 2.17}, "dipole_e_Å": -0.23}], "notes_on_the_results": {"doubts": ["Another proposed path, which might be lower, came to nothing in DFT. It reacted in another way first."]}}], "other_sorts_that_were_searched": [{"sort": "exchange of its H with the face's Si–H", "equation": "Si–H* + SiHCl₃ → Si–SiCl₃* + H₂", "outcome": "The potential ranked it behind those above, so DFT didn't follow it."}], "rates": {"about": "Rates are by transition-state theory, from each named method's energies on r²SCAN+rVV10's structures, with a value for each temperature. The spread is the range of the methods' logarithms. rev-vdW-DF2 and optB88-vdW are close kin, so their agreement shows little. Gases are ideal, with their translation, rigid rotation, symmetry number and spin. Calculated vibrations are r²SCAN+rVV10's harmonic ones, of the whole molecule and of the surface's light atoms that it engages. A small imaginary one counts as real, and any under 50 cm⁻¹ is raised to that. Estimated vibrations come from a rule of ours, which turns a gas's rigid motions into soft vibrations and is fitted to calculated ones, so their prefactors are only typical ones. On 919 calculated states, most of them outside that fit, it misses the free energy's thermal part by 12% on average (about 13-fold in a rate at 280 °C), and by far more with bulky ligands, so it's shifted to match a like calculated state where there is one. Every site is taken to cover 0.2 nm², to match the calculated one, to ignore its neighbours and to trap each molecule that strikes it while it's empty. Desorption follows from that by detailed balance. “At once” marks a constant over kT/h, about 10¹³ s⁻¹, where this theory fails and no spread is given. A reaction's rate is how fast an unreacted site is converted for good, if that were its only reaction. A product can fall back until its by-product leaves, or until a further step uses it up, which is assumed to take a second. Only the time that a site spends unreacted is counted, so a rate can exceed that step's. The rate includes the wait for a molecule, so it can't exceed the collisions, and methods that all reach that limit may still differ on the barrier. Tunnelling, other conformers and a weakly bound molecule's free gliding are left out, so the spread isn't the whole error. These are single steps on an ideal face, and not rates of growth.", "celsius": [150, 250, 350, 450], "gas_pressure_Pa": 10, "log10_collisions_with_a_site_per_second": [4.3, 4.3, 4.3, 4.2], "the_whole_molecule": {"vibrations": "calculated", "entropy_of_adsorption_J_per_mol_K_at_250_C_and_1_bar": -150, "desorption": {"log10_rate_constant_per_second": {"r²SCAN+rVV10": ["at once", "at once", "at once", "at once"], "rev-vdW-DF2": ["at once", "at once", "at once", "at once"], "optB88-vdW": [12.2, 12.9, "at once", "at once"], "HSE06-D3(BJ)": [11.8, 12.6, 13.1, "at once"], "ωB97M-V": [12.6, "at once", "at once", "at once"]}}, "log10_share_of_sites_taken_if_it_did_not_react": {"r²SCAN+rVV10": [-9.3, -9.8, -10.1, -10.3], "rev-vdW-DF2": [-9.2, -9.7, -10.1, -10.3], "optB88-vdW": [-7.9, -8.6, -9.1, -9.5], "HSE06-D3(BJ)": [-7.4, -8.3, -8.8, -9.2], "ωB97M-V": [-8.3, -9.0, -9.4, -9.7], "spread": [1.9, 1.5, 1.3, 1.1]}}, "reactions": [{"equation": "Si–H* + SiHCl₃ → Si–Cl* + SiH₂Cl₂", "vibrations": "calculated", "over_its_transition_state_from_the_bound_molecule": {"log10_prefactor_per_second_at_250_C": 12.4, "arrhenius_activation_energy_eV_at_250_C": {"r²SCAN+rVV10": 1.56, "rev-vdW-DF2": 1.44, "optB88-vdW": 1.48, "HSE06-D3(BJ)": 1.55, "ωB97M-V": 1.73}, "log10_rate_constant_per_second": {"r²SCAN+rVV10": [-6.2, -2.7, -0.2, 1.5], "rev-vdW-DF2": [-4.8, -1.5, 0.7, 2.3], "optB88-vdW": [-5.2, -1.8, 0.4, 2.1], "HSE06-D3(BJ)": [-6.1, -2.5, -0.1, 1.6], "ωB97M-V": [-8.2, -4.2, -1.6, 0.4], "spread": [3.4, 2.7, 2.3, 1.9]}}, "log10_reverse_rate_constant_per_second": {"r²SCAN+rVV10": [-5.5, -2.1, 0.2, 1.8], "rev-vdW-DF2": [-4.4, -1.2, 0.9, 2.4], "optB88-vdW": [-4.8, -1.6, 0.6, 2.2], "HSE06-D3(BJ)": [-5.4, -2.1, 0.2, 1.8], "ωB97M-V": [-7.4, -3.7, -1.2, 0.6], "spread": [3.0, 2.5, 2.1, 1.8]}, "desorption_of_its_by_product": "at once", "log10_chance_that_a_colliding_molecule_reacts_before_it_leaves": {"r²SCAN+rVV10": [-19.9, -16.8, -14.6, -13.1], "rev-vdW-DF2": [-18.4, -15.6, -13.6, -12.2], "optB88-vdW": [-17.4, -14.8, -13.0, -11.6], "HSE06-D3(BJ)": [-17.8, -15.1, -13.2, -11.9], "ωB97M-V": [-20.8, -17.5, -15.2, -13.6], "spread": [3.4, 2.7, 2.2, 2.0]}, "log10_rate_per_site_per_second_if_it_were_the_only_reaction": {"r²SCAN+rVV10": [-15.5, -12.5, -10.4, -8.8], "rev-vdW-DF2": [-14.0, -11.3, -9.3, -7.9], "optB88-vdW": [-13.1, -10.5, -8.7, -7.4], "HSE06-D3(BJ)": [-13.5, -10.8, -9.0, -7.6], "ωB97M-V": [-16.4, -13.2, -11.0, -9.4], "spread": [3.3, 2.7, 2.3, 2.0]}}, {"equation": "Si–H* + SiHCl₃ → Si–SiHCl₂* + HCl", "vibrations": "calculated and estimated", "over_its_transition_state_from_the_bound_molecule": {"log10_prefactor_per_second_at_250_C": 12.4, "log10_rate_constant_per_second": {"r²SCAN+rVV10": [-9.9, -5.7, -2.8, -0.7], "rev-vdW-DF2": [-8.3, -4.3, -1.7, 0.3], "optB88-vdW": [-8.9, -4.8, -2.1, -0.1], "HSE06-D3(BJ)": [-9.6, -5.4, -2.6, -0.5], "ωB97M-V": [-12.2, -7.5, -4.3, -2.0], "spread": [3.9, 3.2, 2.6, 2.3]}}, "log10_rate_per_site_per_second_if_it_were_the_only_reaction": {"r²SCAN+rVV10": [-19.3, -15.5, -12.9, -11.0], "rev-vdW-DF2": [-17.5, -14.1, -11.7, -10.0], "optB88-vdW": [-16.8, -13.5, -11.2, -9.6], "HSE06-D3(BJ)": [-17.0, -13.7, -11.4, -9.7], "ωB97M-V": [-20.4, -16.4, -13.7, -11.7], "spread": [3.6, 2.9, 2.5, 2.1]}}, {"equation": "SiHCl₃ → SiHCl₂* + Cl*, opening one of the face's Si–Si bonds", "vibrations": "calculated and estimated", "over_its_transition_state_from_the_bound_molecule": {"log10_prefactor_per_second_at_250_C": 12.4, "log10_rate_constant_per_second": {"r²SCAN+rVV10": [-16.8, -11.2, -7.4, -4.7], "rev-vdW-DF2": [-14.6, -9.5, -6.0, -3.4], "optB88-vdW": [-15.0, -9.8, -6.2, -3.7], "HSE06-D3(BJ)": [-16.4, -10.9, -7.2, -4.4], "ωB97M-V": [-18.0, -12.2, -8.3, -5.4], "spread": [3.4, 2.7, 2.3, 2.0]}}, "log10_rate_per_site_per_second_if_it_were_the_only_reaction": {"r²SCAN+rVV10": [-26.1, -21.0, -17.5, -15.0], "rev-vdW-DF2": [-23.9, -19.2, -16.0, -13.7], "optB88-vdW": [-22.9, -18.4, -15.4, -13.1], "HSE06-D3(BJ)": [-23.8, -19.2, -16.0, -13.7], "ωB97M-V": [-26.3, -21.2, -17.7, -15.1], "spread": [3.4, 2.8, 2.3, 2.0]}}]}, "run_times": ["placing of the adsorbate's starts, by geometry alone: 3 s on 4 vCPUs (AMD EPYC).", "relaxations with a learned potential, and not DFT, 2 runs (85 atoms): 2 to 17 s each on one shared H100.", "anneals by molecular dynamics, and relaxations with a learned potential, and not DFT, 4 runs (80 to 85 atoms): 35 to 59 s each on one shared H100.", "search for poses with the learned potential PET-MAD-S 1.6.0 and D3 (85 atoms): 907 s on 16 vCPUs (AMD EPYC).", "r²SCAN+rVV10 relaxation, with the learned potential PET-MAD choosing the steps, 14 runs (80 to 85 atoms): 33 to 100 s each on 16 vCPUs (AMD EPYC, Intel Xeon).", "r²SCAN+rVV10 single point, with a search for lower electronic states, 18 runs (80 to 85 atoms): 46 to 222 s each on 16 vCPUs (AMD EPYC, Intel Xeon).", "r²SCAN+rVV10 relaxation of a molecule in the DFT code, with the learned potential PET-MAD choosing the steps, 3 runs (2 to 5 atoms): 15 to 35 s each on 8 vCPUs (AMD EPYC, Intel Xeon).", "r²SCAN+rVV10 single point of a molecule in the DFT code, with a search for lower electronic states, 3 runs (2 to 5 atoms): 28 to 43 s each on 8 vCPUs (AMD EPYC, Intel Xeon).", "search for the step's paths with the learned potential PET-MAD and D3(BJ), 4 runs (85 atoms): 1,151 to 3,436 s each on 16 vCPUs (AMD EPYC, Intel Xeon).", "first guesses at the step's saddles with the learned potential PET-MAD and D3(BJ), 4 runs (85 atoms): 166 to 332 s each on 16 vCPUs (AMD EPYC, Intel Xeon).", "searches for saddles and their ends with a learned potential, and not DFT, 12 runs (85 atoms): 21 to 453 s each on one shared H100.", "turning groups about their bonds, with no energies, 4 runs: 3 to 4 s each on 4 vCPUs (AMD EPYC, Intel Xeon).", "checks of the proposed structures with the learned potential PET-MAD and D3(BJ), 4 runs (85 atoms): 103 to 234 s each on 8 vCPUs (AMD EPYC).", "r²SCAN+rVV10 search for saddles and their ends in the DFT code, with the learned potential PET-MAD choosing the steps, 3 runs (85 atoms): 565 to 2,078 s each on 32 vCPUs (AMD EPYC, Intel Xeon).", "rev-vdW-DF2 single point of a molecule in the DFT code, with a search for lower electronic states, 3 runs (2 to 5 atoms): 17 to 36 s each on 8 vCPUs (AMD EPYC, Intel Xeon).", "optB88-vdW single point of a molecule in the DFT code, with a search for lower electronic states, 3 runs (2 to 5 atoms): 17 to 39 s each on 8 vCPUs (AMD EPYC, Intel Xeon).", "HSE06-D3(BJ) single point of a molecule in the DFT code, with a search for lower electronic states, 3 runs (2 to 5 atoms): 19 to 45 s each on 8 vCPUs (AMD EPYC, Intel Xeon).", "ωB97M-V single point of a molecule in the DFT code, with a search for lower electronic states, 3 runs (2 to 5 atoms): 67 to 201 s each on 8 vCPUs (Intel Xeon).", "rev-vdW-DF2 single point, with a search for lower electronic states, 2 runs (80 to 85 atoms): 33 to 41 s each on 16 vCPUs (AMD EPYC).", "optB88-vdW single point, with a search for lower electronic states, 2 runs (80 to 85 atoms): 29 to 99 s each on 16 vCPUs (AMD EPYC, Intel Xeon).", "HSE06-D3(BJ) single point, with a search for lower electronic states (80 atoms): 22 s on one H200.", "ωB97M-V single point, with a search for lower electronic states (80 atoms): 34 s on one H200.", "rev-vdW-DF2 single points on 4 structures in the DFT code, with a search for lower electronic states, 2 runs (85 atoms): 264 to 427 s each on 16 vCPUs (Intel Xeon).", "optB88-vdW single points on 4 structures in the DFT code, with a search for lower electronic states, 2 runs (85 atoms): 220 to 379 s each on 16 vCPUs (AMD EPYC, Intel Xeon).", "HSE06-D3(BJ) single points on 4 structures in the DFT code, with a search for lower electronic states, 2 runs (85 atoms): 2,175 to 3,334 s each on 16 vCPUs (Intel Xeon).", "ωB97M-V single points on 4 structures in the DFT code, with a search for lower electronic states, 2 runs (85 atoms): 3,724 to 5,345 s each on 16 vCPUs (AMD EPYC, Intel Xeon).", "rev-vdW-DF2 single points on 3 structures in the DFT code, with a search for lower electronic states (85 atoms): 131 s on 16 vCPUs (AMD EPYC).", "optB88-vdW single points on 3 structures in the DFT code, with a search for lower electronic states (85 atoms): 302 s on 16 vCPUs (Intel Xeon).", "HSE06-D3(BJ) single points on 3 structures in the DFT code, with a search for lower electronic states (85 atoms): 752 s on 16 vCPUs (AMD EPYC).", "ωB97M-V single points on 3 structures in the DFT code, with a search for lower electronic states (85 atoms): 4,124 s on 16 vCPUs (Intel Xeon).", "r²SCAN+rVV10 force constants by finite differences in the DFT code, 5 runs (80 to 85 atoms): 83 to 543 s each on 16 vCPUs (AMD EPYC, Intel Xeon).", "r²SCAN+rVV10 force constants by finite differences in the DFT code, 2 runs (5 atoms): 114 to 253 s each on 8 vCPUs (AMD EPYC, Intel Xeon).", "HSE06-D3(BJ) single point, with a search for lower electronic states (85 atoms): 274 s on 16 vCPUs (AMD EPYC).", "ωB97M-V single point, with a search for lower electronic states (85 atoms): 1,753 s on 16 vCPUs (Intel Xeon)."]}